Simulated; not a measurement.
{"series": "Ions by the loss of CO from Mo(CO)2X, in the gas", "what_changes": "the ligand X", "about": "These values are gathered from the members' own records, and the series may have further members that aren't given here. A pair of members is compared in the methods that have both. The methods disagree on it if two put it in opposite orders, each by more than any stated margin, and it's otherwise too close to tell if one is within that margin. Signs are counted likewise. A percentage is null where the mean size is within the margin. Agreement between methods doesn't show that they're right.", "quantities": [{"quantity": "the threshold at 0 K of dissociative ionisation, in eV", "methods_and_checks": ["A threshold is the least energy that an electron has to bring for the parts at rest, with no barrier or resonance calculated, and a negative one means that the step gives out energy. Single points in PySCF, in a triple-zeta basis with diffuse functions (quadruple zeta for CCSD(T)), on ωB97X-D3(BJ) structures, with a shared spin–orbit shift and, unless the value is vertical, zero-point energy. A member may never have been made. Each ion has the lowest form that any start reached. Other isomers weren't searched for, and may lie lower. The check that follows covers only the members that are marked as within it. On 16 measured thresholds of dissociative ionisation (of halomethanes, three hydrides and three carbonyls), ωB97M-V is off by a mean of 0.25 eV (2.1%), which passes the limit of 3% that was set beforehand, as do its trends."], "members": [{"member": "e⁻ + MoCp(CO)2 → MoCp(CO)⁺ + CO + 2 e⁻ (X = Cp)", "note": "ωB97M-V lies 0.33 eV outside the other functionals' range for this value, so the main value is unsure. In smaller compounds of transition metals where it did so, CCSD(T) usually lay towards the others.", "ωB97M-V": 8.3, "PBE0-D3(BJ)": 8.62, "r²SCAN-D4": 8.83, "B2GP-PLYP-D3(BJ)": 8.69}, {"member": "e⁻ + Mo(MeCp)(CO)2 → Mo(MeCp)(CO)⁺ + CO + 2 e⁻ (X = MeCp, methylcyclopentadienyl)", "ωB97M-V": 8.16, "PBE0-D3(BJ)": 8.46, "r²SCAN-D4": 8.66, "B2GP-PLYP-D3(BJ)": 8.54}, {"member": "e⁻ + Mo(EtCp)(CO)2 → Mo(EtCp)(CO)⁺ + CO + 2 e⁻ (X = EtCp, ethylcyclopentadienyl)", "note": "ωB97M-V lies 0.32 eV outside the other functionals' range for this value, so the main value is unsure. In smaller compounds of transition metals where it did so, CCSD(T) usually lay towards the others. ", "ωB97M-V": 8.11, "PBE0-D3(BJ)": 8.43, "r²SCAN-D4": 8.63, "B2GP-PLYP-D3(BJ)": 8.5}, {"member": "e⁻ + Mo(allyl)(CO)2 → Mo(allyl)(CO)⁺ + CO + 2 e⁻ (X = allyl, allyl)", "note": "The methods disagree on the spin of Mo(allyl)(CO)⁺: the triplet is lower in r²SCAN-D4 and B2GP-PLYP-D3(BJ), by up to 0.05 eV. The relaxed Mo(allyl)(CO)⁺ is taken as the quintet in every method. CCSD(T) is unsure, since its triples move it by 0.82 eV for this value. Its own record has more doubts.", "ωB97M-V": 7.93, "PBE0-D3(BJ)": 8.44, "r²SCAN-D4": 8.69, "B2GP-PLYP-D3(BJ)": 8.59, "CCSD(T)": 8.26}, {"member": "e⁻ + MoH(CO)2 → MoH(CO)⁺ + CO + 2 e⁻ (X = H)", "note": "CCSD(T) is unsure, since its triples move it by 0.79 eV for this value.", "ωB97M-V": 8.5, "PBE0-D3(BJ)": 9.01, "r²SCAN-D4": 9.29, "B2GP-PLYP-D3(BJ)": 9.08, "CCSD(T)": 8.76}, {"member": "e⁻ + MoMe(CO)2 → MoMe(CO)⁺ + CO + 2 e⁻ (X = Me)", "note": "CCSD(T) is unsure, since its triples move it by 0.79 eV for this value.", "ωB97M-V": 8.25, "PBE0-D3(BJ)": 8.76, "r²SCAN-D4": 9.02, "B2GP-PLYP-D3(BJ)": 8.87, "CCSD(T)": 8.57}, {"member": "e⁻ + MoCl(CO)2 → MoCl(CO)⁺ + CO + 2 e⁻ (X = Cl)", "note": "The methods disagree on the spin of MoCl(CO)2: the doublet is lower in B2GP-PLYP-D3(BJ), by up to 0.02 eV. The relaxed MoCl(CO)2 is taken as the quartet in every method.", "ωB97M-V": 9.09, "PBE0-D3(BJ)": 9.51, "r²SCAN-D4": 9.69, "B2GP-PLYP-D3(BJ)": 9.42, "CCSD(T)": 9.27}, {"member": "e⁻ + MoBr(CO)2 → MoBr(CO)⁺ + CO + 2 e⁻ (X = Br)", "note": "The methods disagree on the spin of MoBr(CO)2: the doublet is lower in B2GP-PLYP-D3(BJ), by up to 0.06 eV. The relaxed MoBr(CO)2 is taken as the quartet in every method.", "ωB97M-V": 9.05, "PBE0-D3(BJ)": 9.45, "r²SCAN-D4": 9.62, "B2GP-PLYP-D3(BJ)": 9.36, "CCSD(T)": 9.22}], "agreement": {"margin": 0.05, "all methods": {"on_each_member's_sign": {"agree": 8, "disagree": 0}, "on_each_pair's_order": {"agree": 23, "disagree": 1, "too_close_to_tell": 4}}, "PBE0-D3(BJ) against ωB97M-V": {"on_each_member's_sign": {"agree": 8, "disagree": 0}, "on_each_pair's_order": {"agree": 23, "disagree": 0, "too_close_to_tell": 5}, "mean_difference": 0.411, "mean_absolute_difference_as_percent_of_the_mean_size": 4.9, "mean_absolute_difference_in_changes_between_members_as_percent_of_their_mean_size": 21.7}, "r²SCAN-D4 against ωB97M-V": {"on_each_member's_sign": {"agree": 8, "disagree": 0}, "on_each_pair's_order": {"agree": 23, "disagree": 1, "too_close_to_tell": 4}, "mean_difference": 0.63, "mean_absolute_difference_as_percent_of_the_mean_size": 7.5, "mean_absolute_difference_in_changes_between_members_as_percent_of_their_mean_size": 28.8}, "B2GP-PLYP-D3(BJ) against ωB97M-V": {"on_each_member's_sign": {"agree": 8, "disagree": 0}, "on_each_pair's_order": {"agree": 23, "disagree": 1, "too_close_to_tell": 4}, "mean_difference": 0.457, "mean_absolute_difference_as_percent_of_the_mean_size": 5.4, "mean_absolute_difference_in_changes_between_members_as_percent_of_their_mean_size": 32.4}, "CCSD(T) against ωB97M-V": {"on_each_member's_sign": {"agree": 5, "disagree": 0}, "on_each_pair's_order": {"agree": 9, "disagree": 0, "too_close_to_tell": 1}, "mean_difference": 0.252, "mean_absolute_difference_as_percent_of_the_mean_size": 2.9, "mean_absolute_difference_in_changes_between_members_as_percent_of_their_mean_size": 14.7}}}, {"quantity": "the threshold at 0 K of dissociative attachment, with the electron on what remains, in eV", "methods_and_checks": ["A threshold is the least energy that an electron has to bring for the parts at rest, with no barrier or resonance calculated, and a negative one means that the step gives out energy. Single points in PySCF, in a triple-zeta basis with diffuse functions (quadruple zeta for CCSD(T)), on ωB97X-D3(BJ) structures, with a shared spin–orbit shift and, unless the value is vertical, zero-point energy. A member may never have been made. Each ion has the lowest form that any start reached. Other isomers weren't searched for, and may lie lower. Thresholds of attachment aren't checked against measurements."], "members": [{"member": "e⁻ + MoCp(CO)2 → MoCp(CO)⁻ + CO (X = Cp)", "note": "The methods disagree on the spin of MoCp(CO)⁻: the singlet is lower in B2GP-PLYP-D3(BJ), by up to 0.10 eV. The relaxed MoCp(CO)⁻ is taken as the quintet in every method. The triplet of MoCp(CO)⁻ lies too close to its quintet to be sure of its spin.", "ωB97M-V": 1.17, "PBE0-D3(BJ)": 1.44, "r²SCAN-D4": 1.47, "B2GP-PLYP-D3(BJ)": 1.57}, {"member": "e⁻ + Mo(MeCp)(CO)2 → Mo(MeCp)(CO)⁻ + CO (X = MeCp, methylcyclopentadienyl)", "note": "The methods disagree on the spin of Mo(MeCp)(CO)⁻: the quintet is lower in ωB97M-V, by up to 0.09 eV. The relaxed Mo(MeCp)(CO)⁻ is taken as the triplet in every method. The methods disagree on the spin of Mo(MeCp)(CO)⁻: the singlet is lower in B2GP-PLYP-D3(BJ), by up to 0.07 eV. The relaxed Mo(MeCp)(CO)⁻ is taken as the triplet in every method. Its own record has more doubts.", "ωB97M-V": 1.31, "PBE0-D3(BJ)": 1.47, "r²SCAN-D4": 1.5, "B2GP-PLYP-D3(BJ)": 1.57}, {"member": "e⁻ + Mo(EtCp)(CO)2 → Mo(EtCp)(CO)⁻ + CO (X = EtCp, ethylcyclopentadienyl)", "note": "The methods disagree on the spin of Mo(EtCp)(CO)⁻: the quintet is lower in ωB97M-V, by up to 0.08 eV. The relaxed Mo(EtCp)(CO)⁻ is taken as the triplet in every method. The methods disagree on the spin of Mo(EtCp)(CO)⁻: the singlet is lower in B2GP-PLYP-D3(BJ), by up to 0.06 eV. The relaxed Mo(EtCp)(CO)⁻ is taken as the triplet in every method. Its own record has more doubts.", "ωB97M-V": 1.28, "PBE0-D3(BJ)": 1.45, "r²SCAN-D4": 1.48, "B2GP-PLYP-D3(BJ)": 1.55}, {"member": "e⁻ + Mo(allyl)(CO)2 → Mo(allyl)(CO)⁻ + CO (X = allyl, allyl)", "note": "The methods disagree on the spin of Mo(allyl)(CO)⁻: the quintet is lower in ωB97M-V, by up to 0.03 eV. The relaxed Mo(allyl)(CO)⁻ is taken as the triplet in every method. The quartet of Mo(allyl)(CO)2 lies too close to its doublet to be sure of its spin. Its own record has more doubts.", "ωB97M-V": 0.84, "PBE0-D3(BJ)": 1.0, "r²SCAN-D4": 1.03, "B2GP-PLYP-D3(BJ)": 1.02, "CCSD(T)": 0.68}, {"member": "e⁻ + MoH(CO)2 → MoH(CO)⁻ + CO (X = H)", "note": "The methods disagree on the spin of MoH(CO)⁻: the singlet is lower in B2GP-PLYP-D3(BJ), by up to 0.09 eV. The relaxed MoH(CO)⁻ is taken as the quintet in every method. In the reference determinant of B2GP-PLYP-D3(BJ), MoH(CO)⁻ is a mixture of spins (⟨S²⟩ is 6.49, against 6.00 for a pure quintet), which makes B2GP-PLYP-D3(BJ) less sure.", "ωB97M-V": 0.6, "PBE0-D3(BJ)": 0.82, "r²SCAN-D4": 0.96, "B2GP-PLYP-D3(BJ)": 1.18, "CCSD(T)": 0.63}, {"member": "e⁻ + MoMe(CO)2 → MoMe(CO)⁻ + CO (X = Me)", "note": "The methods disagree on the spin of MoMe(CO)⁻: the triplet is lower in r²SCAN-D4 and B2GP-PLYP-D3(BJ), by up to 0.07 eV. The relaxed MoMe(CO)⁻ is taken as the quintet in every method. The methods disagree on the spin of MoMe(CO)⁻: the singlet is lower in B2GP-PLYP-D3(BJ), by up to 0.27 eV. The relaxed MoMe(CO)⁻ is taken as the quintet in every method.", "ωB97M-V": 0.66, "PBE0-D3(BJ)": 0.92, "r²SCAN-D4": 1.09, "B2GP-PLYP-D3(BJ)": 1.27, "CCSD(T)": 0.68}, {"member": "e⁻ + MoCl(CO)2 → MoCl(CO)⁻ + CO (X = Cl)", "note": "The methods disagree on the spin of MoCl(CO)2: the doublet is lower in B2GP-PLYP-D3(BJ), by up to 0.02 eV. The relaxed MoCl(CO)2 is taken as the quartet in every method.", "ωB97M-V": -0.14, "PBE0-D3(BJ)": 0.0, "r²SCAN-D4": 0.05, "B2GP-PLYP-D3(BJ)": 0.13, "CCSD(T)": -0.25}, {"member": "e⁻ + MoBr(CO)2 → MoBr(CO)⁻ + CO (X = Br)", "note": "The methods disagree on the spin of MoBr(CO)2: the doublet is lower in B2GP-PLYP-D3(BJ), by up to 0.06 eV. The relaxed MoBr(CO)2 is taken as the quartet in every method.", "ωB97M-V": -0.22, "PBE0-D3(BJ)": -0.08, "r²SCAN-D4": -0.03, "B2GP-PLYP-D3(BJ)": 0.06, "CCSD(T)": -0.34}], "agreement": {"margin": 0.05, "all methods": {"on_each_member's_sign": {"agree": 6, "disagree": 2}, "on_each_pair's_order": {"agree": 22, "disagree": 2, "too_close_to_tell": 4}}, "PBE0-D3(BJ) against ωB97M-V": {"on_each_member's_sign": {"agree": 7, "disagree": 0, "too_close_to_tell": 1}, "on_each_pair's_order": {"agree": 25, "disagree": 0, "too_close_to_tell": 3}, "mean_difference": 0.19, "mean_absolute_difference_as_percent_of_the_mean_size": 24.4, "mean_absolute_difference_in_changes_between_members_as_percent_of_their_mean_size": 8.6}, "r²SCAN-D4 against ωB97M-V": {"on_each_member's_sign": {"agree": 6, "disagree": 0, "too_close_to_tell": 2}, "on_each_pair's_order": {"agree": 24, "disagree": 1, "too_close_to_tell": 3}, "mean_difference": 0.256, "mean_absolute_difference_as_percent_of_the_mean_size": 33.0, "mean_absolute_difference_in_changes_between_members_as_percent_of_their_mean_size": 14.6}, "B2GP-PLYP-D3(BJ) against ωB97M-V": {"on_each_member's_sign": {"agree": 6, "disagree": 2}, "on_each_pair's_order": {"agree": 23, "disagree": 2, "too_close_to_tell": 3}, "mean_difference": 0.356, "mean_absolute_difference_as_percent_of_the_mean_size": 45.8, "mean_absolute_difference_in_changes_between_members_as_percent_of_their_mean_size": 25.4}, "CCSD(T) against ωB97M-V": {"on_each_member's_sign": {"agree": 5, "disagree": 0}, "on_each_pair's_order": {"agree": 7, "disagree": 0, "too_close_to_tell": 3}, "mean_difference": -0.068, "mean_absolute_difference_as_percent_of_the_mean_size": 17.9, "mean_absolute_difference_in_changes_between_members_as_percent_of_their_mean_size": 17.8}}}]}